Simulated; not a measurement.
{"property": "capture of carriers at a defect's level", "host": "silicon", "formula": "Si", "space_group": "Fd-3m", "defect": "Bi on a site of Si next to Pt on a site of Si", "symbol": "Bi_Si–Pt_Si", "level": "(+1/0)", "series": ["Capture at the levels of Bi_Si–Pt_Si in silicon", "Capture at the (+1/0) level of Bi_Si in silicon, alone and with a neighbouring defect", "Capture at the (+1/0) level of Pt_Si in silicon, alone and with a neighbouring defect"], "method": "Every value is calculated by DFT, and not measured, in our plane-wave PAW DFT code. Each is under its method's name: the screened hybrid HSE06; DD-r²SCAN, which is r²SCAN with a share of 1/ε∞ = 0.089 of unscreened exact exchange; the middle-range hybrid HISS; or plain r²SCAN, whose gap is too narrow. The cell has 216 sites, on r²SCAN's lattice, with a shifted 2×2×2 k-mesh and smooth cutoffs centred on 330 eV (HSE06 and HISS) and 570 eV (DD-r²SCAN and r²SCAN). Each charge's start came from a search of many sites, shapes and spins in r²SCAN and HSE06, on an earlier build. HSE06 relaxed those starts. To find two states that a downhill path joins, one charge's structure is then given the other charge and relaxed. Each method relaxed both states at those spins, and followed each along the line through the minima, with closed shells kept unpolarised. Lower electronic states were searched for at both minima's structures, and not at the other points. The points take a looser SCF tolerance than the default, which moved a test's energy by under 0.2 meV. Where the carrier leaves its orbital on the defect, the difference of the two curves is extended as a straight line. Levels have Kumagai and Oba's correction (Phys. Rev. B 89, 195205), and count from that method's own band edges. Cross-sections follow Alkauskas, Yan and Van de Walle (Phys. Rev. B 90, 075202), on each method's anharmonic curves. All take HSE06's electron–phonon coupling with the bands within 26 meV of the edge, uncorrected for the cell's charge, and a point charge's Sommerfeld factor at HSE06's harmonic mean mass. That analysis is by our own code. There is no spin–orbit coupling, dispersion term, vibrational entropy or narrowing of the gap by vibrations.", "lab_check": {"result": "This kind missed most of the marks that were set before it was compared with measurements. Only its levels passed. The figures are HSE06's, mostly for Si, Ge and GaN, and no gate oxide or silicon nitride was checked.", "levels": "Passed in HSE06 and DD-r²SCAN, and missed in the other two. 55 of 57 were found, and missed by 0.13 eV on average (10% of the gap), and by up to 0.67. DD-r²SCAN's missed by 0.13, HISS's by 0.18 and r²SCAN's by 0.28. Differences within a host missed by 0.14 eV, which is 90% of their mean size, though those over 0.2 eV had the right sign in 93% of pairs. The only three in oxides (Ga₂O₃ and ZnO) were all about 0.4 eV too shallow (34 to 71% of their depth). HSE06's gaps of GaN and AlN are 8% too narrow, and the other hybrids' 5 to 16% too wide. Oxides' gaps may be further off.", "relaxation_energies": "Missed. 20 were too large by 0.17 eV on average (53% of the measured mean), as an offset and not a factor, and the other hybrids' were larger still. In GaN about 0.07 eV of that comes from how the measured ones are defined. Changes within a host were good to 28%, and those over 0.1 eV had the right sign in 96% of pairs. Ten phonon energies were 37% too low, largely as they leave out the ions beyond the cell.", "light": "Missed. All 16 energies were too low, by 0.45 eV on average (17%; DD-r²SCAN's missed by 12% and HISS's by 11%) and by up to 1.3 in ZnO, though changes over 0.2 eV within a host all had the right sign. Ten widths in GaN were within 11% on average, but their order was unreliable.", "cross_sections": "Missed badly. 30 of 44 got a value. The 16 that release under three times their relaxation energy were off by a median factor of 10, and by up to 10⁵. The other 14 were off by a median factor of about 6,000, and by up to 10¹⁰ or more, nearly all too low, as were all 7 at attractive centres.", "barriers": "Missed. The cross-sections' own had a value for only 11, which missed by 0.02 eV on average, or as much as their size. Of the 16 classical barriers on the curves, 8 were under 0.1 eV, and the rest were 0.12 to 2.3 eV. So a high barrier or a small cross-section here doesn't show that the real capture is slow."}, "known_error": "A random sample, of 69 levels of 25 defects, was repeated in HSE06 in a cell about twice as large, at one k-point. In gaps over 2 eV the levels moved by 0.3% of the gap on average, the relaxation energies by 1.5% of their mean and the barriers by 5% of theirs. In narrower gaps those were 1.3%, 7% and 27%, the last mostly in a few cases. Cross-sections typically moved under twofold, but at worst by over 10⁵ (in Ge). By the later, fuller set of those repeats, about one in nine distances between the minima, and one in seven Huang–Rhys factors, moved by 10% or more. Searching 26 crossings in all coordinates changed their barriers by about 20% of their mean, and lowered 5 by over 0.1 eV. In a small cell, VASP's HSE06 repeated 172 sums of the two relaxation energies to 0.3% of their mean in the wider gaps, and to 0.5% in the narrower. In one more it ended in another electronic state, and was 55% higher. A barrier that rests on an extended curve is rough. Searching 61 defects again, with three times the random moves, found a lower state at 7 of their 183 stable charges (4%).", "definitions": "Q is the mass-weighted distance along the straight line from the higher charge's minimum (x = 0) to the lower's (x = 1). A charge's relaxation energy is its energy at the other's structure above its own minimum. Its phonon energy is from the cell's curvature along Q about that minimum, and its Huang–Rhys factor counts the phonons in its relaxation. A barrier on the curves is the least classical energy at which the two states meet, with the carrier at its band's edge. Tunnelling or a crossing off the line can make a real activation energy far lower, and a repulsive centre's field adds to it. Marcus's is (released − λ)²/4λ, for the mean relaxation energy λ, where the two are within twofold. A capture is inverted if it releases more than the final charge's relaxation energy. Light's energies are vertical ones, between the level and that band's edge. They're given where they lie in the gap and both charges keep the carrier on the defect, and don't show that it glows. A width is at half height, for a Gaussian. It takes one vibration along the line for all those in the cell, and so is narrower than they would give wherever soft and stiff ones both take part. A cross-section is for direct capture by many phonons alone, into one final structure, and is the coefficient over √(3kT/m), with the density-of-states mass. It leaves out capture through excited or hydrogen-like states, other vibrations, Auger capture and light, so a real one can be far larger. The carrier is taken to be in its band, though many oxides trap holes by themselves. A host's atom between the sites, with an empty site beside it, has sometimes just swung aside by about 1 Å, with its bonds whole. A small v is a vacancy.", "notes_with_values_in_HSE06_unless_they_name_another_method": ["Some of these results are doubtful; see the notes after them."], "band_gap_eV": {"HSE06": 1.14, "DD-r²SCAN": 1.15, "HISS": 1.42, "r²SCAN": 0.77}, "level_above_valence_band_eV": {"HSE06": 0.52, "DD-r²SCAN": 0.49, "HISS": 0.66, "r²SCAN": 0.33}, "distance_between_the_minima_u½Å": {"HSE06": 8.28, "DD-r²SCAN": 7.65, "HISS": 8.13, "r²SCAN": 7.23}, "longest_move_of_an_atom_Å": {"HSE06": 0.39, "DD-r²SCAN": 0.36, "HISS": 0.39, "r²SCAN": 0.34}, "states": [{"charge": 1, "net_spin_μB": 0, "structure_in_HSE06": "One Bi lies on a 4-fold site of Si, with 3 Si at 2.59 Å and 1 Pt at 2.61 Å. One Pt lies on a 4-fold site of Si, with 3 Si at 2.32 Å and 1 Bi at 2.61 Å. Those two atoms are 2.61 Å apart.", "relaxation_energy_eV": {"HSE06": 0.22, "DD-r²SCAN": 0.21, "HISS": 0.29, "r²SCAN": 0.14}, "phonon_energy_meV": {"HSE06": 12, "r²SCAN": 12}, "Huang_Rhys_factor": {"HSE06": 18.0, "r²SCAN": 12.0}}, {"charge": 0, "net_spin_μB": 1, "structure_in_HSE06": "One Bi lies on a 4-fold site of Si, with 3 Si at 2.62 to 2.63 Å and 1 Pt at 2.65 Å. One Pt lies 0.45 Å from a 4-fold site of Si, with 3 Si at 2.31 to 2.32 Å and 1 Bi at 2.65 Å. Those two atoms are 2.65 Å apart.", "relaxation_is_a_rough_one_from_an_extended_curve_in": "r²SCAN", "relaxation_energy_eV": {"HSE06": 0.19, "DD-r²SCAN": 0.18, "HISS": 0.19, "r²SCAN": 0.16}, "phonon_energy_meV": {"HSE06": 12, "r²SCAN": 11}, "Huang_Rhys_factor": {"HSE06": 16.0, "r²SCAN": 14.0}}], "electron_capture": {"reaction": "Bi_Si–Pt_Si(+1) + e⁻ → Bi_Si–Pt_Si(0)", "centre": "attractive", "energy_released_eV": {"HSE06": 0.62, "DD-r²SCAN": 0.66, "HISS": 0.76, "r²SCAN": 0.45}, "barrier_rests_on_an_extended_curve_in": "HSE06 and r²SCAN", "barrier_on_the_curves_eV": {"HSE06": 0.42, "r²SCAN": 0.31}, "Marcus's_barrier_eV": {"HSE06": 0.22, "DD-r²SCAN": 0.28, "HISS": 0.28, "r²SCAN": 0.15}, "emitted_light_eV": {"HSE06": 0.43, "DD-r²SCAN": 0.48, "HISS": 0.57}, "absorbed_light_that_frees_the_carrier_eV": {"HSE06": 0.84, "DD-r²SCAN": 0.87, "HISS": 1.05, "r²SCAN": 0.59}, "doubts_on_the_cross_section": "In HSE06 the capture releases over three times its relaxation energy, where one vibration gives far too little, and other routes usually take over. The coupling was taken at a minimum beyond the stretch over which the curves follow one orbital, so it may be another orbital's. An attractive centre often captures much faster through its hydrogen-like states.", "direct_multiphonon_cross_section_at_300_K_cm²": {"HSE06": 3.6e-20, "r²SCAN": 1.5e-18}, "in_HSE06": {"coupling_eV_per_u½Å": 0.006, "coupling_taken_at": "Bi_Si–Pt_Si(+1)", "Sommerfeld_factor_at_300_K": 7.4, "coefficient_at_300_K_cm³_per_s": 7.4e-13, "cross_section_cm²": {"150 K": 2.6e-23, "450 K": 1.1e-18}, "its_activation_energy_near_300_K_eV": 0.25}}, "hole_capture": {"reaction": "Bi_Si–Pt_Si(0) + h⁺ → Bi_Si–Pt_Si(+1)", "centre": "neutral", "energy_released_eV": {"HSE06": 0.52, "DD-r²SCAN": 0.49, "HISS": 0.66, "r²SCAN": 0.33}, "barrier_rests_on_an_extended_curve_in": "HSE06 and r²SCAN", "barrier_on_the_curves_eV": {"HSE06": 0.03, "r²SCAN": "0.7 to over 2.5, by where the extension begins"}, "Marcus's_barrier_eV": {"HSE06": 0.12, "DD-r²SCAN": 0.11, "HISS": 0.19, "r²SCAN": 0.05}, "emitted_light_eV": {"HSE06": 0.3, "DD-r²SCAN": 0.28, "HISS": 0.37, "r²SCAN": 0.19}, "absorbed_light_that_frees_the_carrier_eV": {"HSE06": 0.71, "DD-r²SCAN": 0.67, "HISS": 0.85}, "doubts_on_the_cross_section": "The coupling was taken at a minimum beyond the stretch over which the curves follow one orbital, so it may be another orbital's. The coupling is that of one of several orbitals of nearly the same energy, so the carrier's own may differ.", "direct_multiphonon_cross_section_at_300_K_cm²": {"HSE06": 4.8e-14}, "in_HSE06": {"coupling_eV_per_u½Å": 0.009, "coupling_taken_at": "Bi_Si–Pt_Si(+1)", "Sommerfeld_factor_at_300_K": 1.0, "coefficient_at_300_K_cm³_per_s": 7.4e-07, "cross_section_cm²": {"150 K": 4.3e-14, "450 K": 4e-14}, "its_activation_energy_near_300_K_eV": -0.01}}, "agreement_between_methods": {"the_level_lies": {"in the gap's lower half": "HSE06, DD-r²SCAN, HISS and r²SCAN"}, "the_electron's_capture_is": {"inverted": "HSE06, DD-r²SCAN, HISS and r²SCAN"}, "the_hole's_capture_is": {"inverted": "HSE06, DD-r²SCAN, HISS and r²SCAN"}}, "atoms_in_HSE06": {"orbital_that_takes_the_carrier": "By Löwdin's projections at x = 0.5 and one k-point, which can make like atoms differ, it has 24% on Si2 (mostly p), 15% on Si3 (mostly p) and 13% on Pt1 (mostly d), and 14% on the half of the atoms that is furthest from the defect.", "columns": "atom | place at x = 0, in Å from the defect's middle | move to x = 1, in Å | moments at x = 0 and 1, in μB", "nearest_atoms": ["Bi1 | 0.75 -0.76 0.75 | -0.16 0.19 -0.18 | 0.00 0.15", "Pt1 | -0.75 0.76 -0.75 | -0.10 0.13 -0.35 | 0.00 0.26", "Si1 | -2.15 2.15 0.48 | 0.06 -0.13 0.02 | 0.00 0.04", "Si2 | 0.48 2.15 -2.15 | 0.28 0.12 0.11 | 0.00 0.04", "Si3 | -2.14 -0.48 -2.14 | -0.16 -0.20 0.16 | 0.00 0.02", "Si4 | -0.84 -2.20 2.20 | -0.01 0.07 -0.08 | 0.00 0.04", "Si5 | 2.20 -2.20 -0.84 | -0.06 0.06 0.00 | 0.00 0.04", "Si6 | 2.20 0.84 2.20 | -0.05 0.02 -0.07 | 0.00 0.03", "Si7 | 1.93 3.42 -0.72 | 0.18 0.14 0.02 | 0.00 0.00", "Si8 | -3.42 -1.93 -0.72 | -0.15 -0.17 0.03 | 0.00 0.00", "Si9 | 3.32 4.79 -2.09 | 0.11 0.09 0.00 | 0.00 0.00", "Si10 | -4.79 -3.32 -2.09 | -0.09 -0.11 0.01 | 0.00 0.00"]}, "curves_in_HSE06": {"columns": "x | Q in u½Å | the cell's energy in eV above its own minimum, of Bi_Si–Pt_Si(+1) | of Bi_Si–Pt_Si(0). Brackets mark a point that the curve leaves out, as one charge's electrons are changing their state there or before it, and a dash one that wasn't obtained.", "points": ["-1.38 | -11.43 | 2.562 | –", "-1.00 | -8.32 | 1.389 | –", "-0.67 | -5.52 | 0.608 | –", "-0.36 | -2.95 | 0.169 | (0.377)", "0.00 | 0.00 | 0.000 | (0.190)", "0.25 | 2.07 | 0.071 | 0.079", "0.50 | 4.14 | 0.252 | 0.077", "0.75 | 6.21 | (0.275) | 0.064", "1.00 | 8.28 | (0.216) | 0.000", "1.39 | 11.51 | (0.367) | 0.189", "1.68 | 13.95 | (0.782) | 0.615", "2.02 | 16.70 | (1.568) | 1.400", "2.37 | 19.65 | (2.744) | 2.576"]}, "host_crystal": {"primitive_cell_Å": ["0.0000 2.7221 -2.7221", "-2.7221 -2.7221 0.0000", "0.0000 2.7221 2.7221"], "supercell_matrix": [[-3, -6, -3], [-3, 0, 3], [-3, 0, -3]], "nearest_image_Å": 16.3, "means_over_directions_in_HSE06": {"optical_permittivity": 11.22, "static_permittivity": 11.2}, "masses_of_one_band_and_valley_in_HSE06": {"electron": {"density_of_states": 0.32, "harmonic_mean": 0.26}, "hole": {"density_of_states": 0.57, "harmonic_mean": 0.22}}}, "notes_on_the_results": {"notes_with_values_in_HSE06_unless_they_name_another_method": ["In the search for starts Bi_Si–Pt_Si(+1) had another spin within 0.1 eV, so its spin is undecided.", "In the search for starts Bi_Si–Pt_Si(0) had another spin within 0.1 eV, so its spin is undecided.", "In HSE06 and r²SCAN the carrier changes its orbital on the defect between the minima. The curves keep to one orbital, so barriers beyond that change are less sure.", "In DD-r²SCAN and HISS the two states didn't keep one localised orbital and their own minima along the line, so there are no curves.", "In r²SCAN the range of the hole's barrier includes an extension from a point at which two orbitals seem to mix, which tends to be too high."]}, "run_times": ["HSE06 relaxation and search for lower electronic states in our DFT code, 3 runs (216 atoms): 42 to 80 s each on one H100.", "HSE06 in our DFT code: both charges' relaxations, the points of both curves, and the searches for lower electronic states (216 atoms): 492 s on one H100.", "HSE06 relaxation of the perfect supercell, and band edges in the primitive cell, in our DFT code (216 atoms): 14 s on one H100.", "HSE06 electron–phonon couplings with the band edges in our DFT code (216 atoms): 121 s on one H100.", "DD-r²SCAN in our DFT code: both charges' relaxations, the points of both curves, and the searches for lower electronic states (216 atoms): 1,328 s on one H100.", "DD-r²SCAN relaxation of the perfect supercell, and band edges in the primitive cell, in our DFT code (216 atoms): 26 s on one H200.", "HISS in our DFT code: both charges' relaxations, the points of both curves, and the searches for lower electronic states (216 atoms): 594 s on one H100.", "HISS relaxation of the perfect supercell, and band edges in the primitive cell, in our DFT code (216 atoms): 37 s on one H200.", "r²SCAN in our DFT code: both charges' relaxations, the points of both curves, and the searches for lower electronic states (216 atoms): 5,498 s on 32 vCPUs (AMD EPYC 9755).", "r²SCAN relaxation of the perfect supercell, and band edges in the primitive cell, in our DFT code (216 atoms): 57 s on 32 vCPUs (AMD EPYC)."]}